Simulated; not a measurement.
{"series": "Responses to fields and strains: Wurtzites with 4 Ca on cation sites and 4 Ti on cation sites, in a cell of 48 formula units, stress-free", "what_changes": "the host", "about": "These values are gathered from the members' own records, and the series may have further members that aren't given here. A pair of members is compared in the methods that have both. The methods disagree on it if two put it in opposite orders, each by more than any stated margin, and it's otherwise too close to tell if one is within that margin. Signs are counted likewise. A percentage is null where the mean size is within the margin. Agreement between methods doesn't show that they're right.", "quantities": [{"quantity": "the wurtzite phase's static permittivity along c", "methods_and_checks": [{"for": ["AlN", "Al0.75Sc0.25N", "Al0.67Sc0.33N"], "about": "DFT, for one domain at 0 K, from structures that the learned potential PET-MAD proposed. Each functional has its own relaxations. Against measurements, the static permittivity of stress-free cells in r²SCAN+rVV10 had errors of −35 to +15% (9 values) in AlN and its alloys."}, {"for": ["GaN"], "about": "DFT, for one domain at 0 K, from structures that the learned potential PET-MAD proposed. Each functional has its own relaxations. Against measurements, the static permittivity of stress-free cells in r²SCAN+rVV10 had errors of +0 to +1% (2 values) in GaN."}], "members": [{"member": "AlN", "r²SCAN+rVV10": 11.31, "r²SCAN": 11.37, "PBEsol": 12.18, "LDA": 11.88, "HSE06": 11.26}, {"member": "GaN", "r²SCAN+rVV10": 13.01, "r²SCAN": 13.14, "PBEsol": 13.94, "LDA": 13.39, "HSE06": 12.77}, {"member": "Al0.75Sc0.25N", "r²SCAN+rVV10": 14.17, "r²SCAN": 14.21, "PBEsol": 15.34, "LDA": 15.14, "HSE06": 14.02}, {"member": "Al0.67Sc0.33N", "r²SCAN+rVV10": 15.25, "r²SCAN": 15.09, "PBEsol": 17.05, "LDA": 19.0, "HSE06": 14.92}], "agreement": {"margin": 0.05, "all methods": {"on_each_member's_sign": {"agree": 4, "disagree": 0}, "on_each_pair's_order": {"agree": 6, "disagree": 0}}, "r²SCAN against r²SCAN+rVV10": {"on_each_member's_sign": {"agree": 4, "disagree": 0}, "on_each_pair's_order": {"agree": 6, "disagree": 0}, "mean_difference": 0.0175, "mean_absolute_difference_as_percent_of_the_mean_size": 0.7, "mean_absolute_difference_in_changes_between_members_as_percent_of_their_mean_size": 6.9}, "PBEsol against r²SCAN+rVV10": {"on_each_member's_sign": {"agree": 4, "disagree": 0}, "on_each_pair's_order": {"agree": 6, "disagree": 0}, "mean_difference": 1.19, "mean_absolute_difference_as_percent_of_the_mean_size": 8.9, "mean_absolute_difference_in_changes_between_members_as_percent_of_their_mean_size": 23.3}, "LDA against r²SCAN+rVV10": {"on_each_member's_sign": {"agree": 4, "disagree": 0}, "on_each_pair's_order": {"agree": 6, "disagree": 0}, "mean_difference": 1.42, "mean_absolute_difference_as_percent_of_the_mean_size": 10.6, "mean_absolute_difference_in_changes_between_members_as_percent_of_their_mean_size": 81.0}, "HSE06 against r²SCAN+rVV10": {"on_each_member's_sign": {"agree": 4, "disagree": 0}, "on_each_pair's_order": {"agree": 6, "disagree": 0}, "mean_difference": -0.193, "mean_absolute_difference_as_percent_of_the_mean_size": 1.4, "mean_absolute_difference_in_changes_between_members_as_percent_of_their_mean_size": 7.2}}}, {"quantity": "the wurtzite phase's e33, in C/m²", "methods_and_checks": [{"for": ["AlN", "Al0.75Sc0.25N", "Al0.67Sc0.33N"], "about": "DFT, for one domain at 0 K, from structures that the learned potential PET-MAD proposed. Each functional has its own relaxations. Against measurements, the constants e of stress-free cells in r²SCAN+rVV10 had errors of −13 to +24% (14 values) in AlN and its alloys."}, {"for": ["GaN"], "about": "DFT, for one domain at 0 K, from structures that the learned potential PET-MAD proposed. Each functional has its own relaxations. This quantity wasn't checked against measurements in GaN."}], "members": [{"member": "AlN", "r²SCAN+rVV10": 1.67, "r²SCAN": 1.62, "PBEsol": 1.78, "LDA": 1.86, "HSE06": 1.68}, {"member": "GaN", "r²SCAN+rVV10": 1.14, "r²SCAN": 1.09, "PBEsol": 1.15, "LDA": 1.19, "HSE06": 1.16}, {"member": "Al0.75Sc0.25N", "r²SCAN+rVV10": 2.38, "r²SCAN": 2.29, "PBEsol": 2.58, "LDA": 2.74, "HSE06": 2.36}, {"member": "Al0.67Sc0.33N", "r²SCAN+rVV10": 2.92, "r²SCAN": 2.76, "PBEsol": 3.32, "LDA": 4.17, "HSE06": 2.86}], "agreement": {"margin": 0.015, "all methods": {"on_each_member's_sign": {"agree": 4, "disagree": 0}, "on_each_pair's_order": {"agree": 6, "disagree": 0}}, "r²SCAN against r²SCAN+rVV10": {"on_each_member's_sign": {"agree": 4, "disagree": 0}, "on_each_pair's_order": {"agree": 6, "disagree": 0}, "mean_difference": -0.0875, "mean_absolute_difference_as_percent_of_the_mean_size": 4.3, "mean_absolute_difference_in_changes_between_members_as_percent_of_their_mean_size": 6.1}, "PBEsol against r²SCAN+rVV10": {"on_each_member's_sign": {"agree": 4, "disagree": 0}, "on_each_pair's_order": {"agree": 6, "disagree": 0}, "mean_difference": 0.18, "mean_absolute_difference_as_percent_of_the_mean_size": 8.9, "mean_absolute_difference_in_changes_between_members_as_percent_of_their_mean_size": 20.8}, "LDA against r²SCAN+rVV10": {"on_each_member's_sign": {"agree": 4, "disagree": 0}, "on_each_pair's_order": {"agree": 6, "disagree": 0}, "mean_difference": 0.463, "mean_absolute_difference_as_percent_of_the_mean_size": 22.8, "mean_absolute_difference_in_changes_between_members_as_percent_of_their_mean_size": 62.3}, "HSE06 against r²SCAN+rVV10": {"on_each_member's_sign": {"agree": 4, "disagree": 0}, "on_each_pair's_order": {"agree": 6, "disagree": 0}, "mean_difference": -0.0125, "mean_absolute_difference_as_percent_of_the_mean_size": 1.4, "mean_absolute_difference_in_changes_between_members_as_percent_of_their_mean_size": 4.5}}}, {"quantity": "the wurtzite phase's d33 with its plane clamped, in pm/V", "methods_and_checks": [{"for": ["AlN", "Al0.75Sc0.25N", "Al0.67Sc0.33N"], "about": "DFT, for one domain at 0 K, from structures that the learned potential PET-MAD proposed. Each functional has its own relaxations. Against measurements, the constants d of stress-free cells in r²SCAN+rVV10 had errors of −22 to +28% (9 values) in AlN and its alloys."}, {"for": ["GaN"], "about": "DFT, for one domain at 0 K, from structures that the learned potential PET-MAD proposed. Each functional has its own relaxations. This quantity wasn't checked against measurements in GaN."}], "members": [{"member": "AlN", "r²SCAN+rVV10": 5.62, "r²SCAN": 5.45, "PBEsol": 6.56, "LDA": 6.59, "HSE06": 5.65}, {"member": "GaN", "r²SCAN+rVV10": 3.72, "r²SCAN": 3.6, "PBEsol": 3.99, "LDA": 3.87, "HSE06": 3.79}, {"member": "Al0.75Sc0.25N", "r²SCAN+rVV10": 11.66, "r²SCAN": 11.2, "PBEsol": 14.45, "LDA": 15.01, "HSE06": 11.67}, {"member": "Al0.67Sc0.33N", "note": "Its own record lists a doubt. The wurtzite phase's softest strain has a modulus of 54 GPa in r²SCAN+rVV10, 56 GPa in r²SCAN, 39 GPa in PBEsol, 14 GPa in LDA and 57 GPa in HSE06, so the constants d that involve it are uncertain.", "r²SCAN+rVV10": 18.23, "r²SCAN": 16.77, "PBEsol": 25.57, "LDA": 38.94, "HSE06": 17.72}], "agreement": {"margin": 0.05, "all methods": {"on_each_member's_sign": {"agree": 4, "disagree": 0}, "on_each_pair's_order": {"agree": 6, "disagree": 0}}, "r²SCAN against r²SCAN+rVV10": {"on_each_member's_sign": {"agree": 4, "disagree": 0}, "on_each_pair's_order": {"agree": 6, "disagree": 0}, "mean_difference": -0.553, "mean_absolute_difference_as_percent_of_the_mean_size": 5.6, "mean_absolute_difference_in_changes_between_members_as_percent_of_their_mean_size": 8.7}, "PBEsol against r²SCAN+rVV10": {"on_each_member's_sign": {"agree": 4, "disagree": 0}, "on_each_pair's_order": {"agree": 6, "disagree": 0}, "mean_difference": 2.83, "mean_absolute_difference_as_percent_of_the_mean_size": 28.9, "mean_absolute_difference_in_changes_between_members_as_percent_of_their_mean_size": 46.5}, "LDA against r²SCAN+rVV10": {"on_each_member's_sign": {"agree": 4, "disagree": 0}, "on_each_pair's_order": {"agree": 6, "disagree": 0}, "mean_difference": 6.29, "mean_absolute_difference_as_percent_of_the_mean_size": 64.2, "mean_absolute_difference_in_changes_between_members_as_percent_of_their_mean_size": 129.2}, "HSE06 against r²SCAN+rVV10": {"on_each_member's_sign": {"agree": 4, "disagree": 0}, "on_each_pair's_order": {"agree": 6, "disagree": 0}, "mean_difference": -0.1, "mean_absolute_difference_as_percent_of_the_mean_size": 1.6, "mean_absolute_difference_in_changes_between_members_as_percent_of_their_mean_size": 3.6}}}, {"quantity": "the wurtzite phase's thickness coupling kt², in %", "methods_and_checks": [{"for": ["AlN", "Al0.75Sc0.25N", "Al0.67Sc0.33N"], "about": "DFT, for one domain at 0 K, from structures that the learned potential PET-MAD proposed. Each functional has its own relaxations. Against measurements, the coupling of stress-free cells in r²SCAN+rVV10 had errors of −4 to +94% (7 values) in AlN and its alloys."}, {"for": ["GaN"], "about": "DFT, for one domain at 0 K, from structures that the learned potential PET-MAD proposed. Each functional has its own relaxations. This quantity wasn't checked against measurements in GaN."}], "members": [{"member": "AlN", "r²SCAN+rVV10": 8.6, "r²SCAN": 8.1, "PBEsol": 9.8, "LDA": 10.5, "HSE06": 8.7}, {"member": "GaN", "r²SCAN+rVV10": 3.6, "r²SCAN": 3.3, "PBEsol": 3.6, "LDA": 3.8, "HSE06": 3.7}, {"member": "Al0.75Sc0.25N", "r²SCAN+rVV10": 18.1, "r²SCAN": 16.9, "PBEsol": 21.5, "LDA": 23.4, "HSE06": 18.2}, {"member": "Al0.67Sc0.33N", "r²SCAN+rVV10": 28.2, "r²SCAN": 25.7, "PBEsol": 36.0, "LDA": 49.1, "HSE06": 27.7}], "agreement": {"margin": 0.15, "all methods": {"on_each_member's_sign": {"agree": 4, "disagree": 0}, "on_each_pair's_order": {"agree": 6, "disagree": 0}}, "r²SCAN against r²SCAN+rVV10": {"on_each_member's_sign": {"agree": 4, "disagree": 0}, "on_each_pair's_order": {"agree": 6, "disagree": 0}, "mean_difference": -1.13, "mean_absolute_difference_as_percent_of_the_mean_size": 7.7, "mean_absolute_difference_in_changes_between_members_as_percent_of_their_mean_size": 8.8}, "PBEsol against r²SCAN+rVV10": {"on_each_member's_sign": {"agree": 4, "disagree": 0}, "on_each_pair's_order": {"agree": 6, "disagree": 0}, "mean_difference": 3.1, "mean_absolute_difference_as_percent_of_the_mean_size": 21.2, "mean_absolute_difference_in_changes_between_members_as_percent_of_their_mean_size": 30.7}, "LDA against r²SCAN+rVV10": {"on_each_member's_sign": {"agree": 4, "disagree": 0}, "on_each_pair's_order": {"agree": 6, "disagree": 0}, "mean_difference": 7.08, "mean_absolute_difference_as_percent_of_the_mean_size": 48.4, "mean_absolute_difference_in_changes_between_members_as_percent_of_their_mean_size": 78.6}, "HSE06 against r²SCAN+rVV10": {"on_each_member's_sign": {"agree": 4, "disagree": 0}, "on_each_pair's_order": {"agree": 6, "disagree": 0}, "mean_difference": -0.05, "mean_absolute_difference_as_percent_of_the_mean_size": 1.4, "mean_absolute_difference_in_changes_between_members_as_percent_of_their_mean_size": 2.2}}}, {"quantity": "the wurtzite phase's C33, in GPa", "methods_and_checks": [{"for": ["AlN", "Al0.75Sc0.25N", "Al0.67Sc0.33N"], "about": "DFT, for one domain at 0 K, from structures that the learned potential PET-MAD proposed. Each functional has its own relaxations. Against measurements, the stiffness of stress-free cells in r²SCAN+rVV10 had errors of −16 to +14% (19 values) in AlN and its alloys."}, {"for": ["GaN"], "about": "DFT, for one domain at 0 K, from structures that the learned potential PET-MAD proposed. Each functional has its own relaxations. Against measurements, the stiffness of stress-free cells in r²SCAN+rVV10 had errors of −2 to +5% (5 values) in GaN."}], "members": [{"member": "AlN", "r²SCAN+rVV10": 298.0, "r²SCAN": 298.0, "PBEsol": 272.0, "LDA": 283.0, "HSE06": 296.0}, {"member": "GaN", "r²SCAN+rVV10": 307.0, "r²SCAN": 303.0, "PBEsol": 288.0, "LDA": 309.0, "HSE06": 305.0}, {"member": "Al0.75Sc0.25N", "r²SCAN+rVV10": 204.0, "r²SCAN": 205.0, "PBEsol": 179.0, "LDA": 182.0, "HSE06": 202.0}, {"member": "Al0.67Sc0.33N", "r²SCAN+rVV10": 160.0, "r²SCAN": 165.0, "PBEsol": 130.0, "LDA": 107.0, "HSE06": 161.0}], "agreement": {"margin": 1.5, "all methods": {"on_each_member's_sign": {"agree": 4, "disagree": 0}, "on_each_pair's_order": {"agree": 6, "disagree": 0}}, "r²SCAN against r²SCAN+rVV10": {"on_each_member's_sign": {"agree": 4, "disagree": 0}, "on_each_pair's_order": {"agree": 6, "disagree": 0}, "mean_difference": 0.5, "mean_absolute_difference_as_percent_of_the_mean_size": 1.0, "mean_absolute_difference_in_changes_between_members_as_percent_of_their_mean_size": 5.2}, "PBEsol against r²SCAN+rVV10": {"on_each_member's_sign": {"agree": 4, "disagree": 0}, "on_each_pair's_order": {"agree": 6, "disagree": 0}, "mean_difference": -25.0, "mean_absolute_difference_as_percent_of_the_mean_size": 10.3, "mean_absolute_difference_in_changes_between_members_as_percent_of_their_mean_size": 6.4}, "LDA against r²SCAN+rVV10": {"on_each_member's_sign": {"agree": 4, "disagree": 0}, "on_each_pair's_order": {"agree": 6, "disagree": 0}, "mean_difference": -22.0, "mean_absolute_difference_as_percent_of_the_mean_size": 9.5, "mean_absolute_difference_in_changes_between_members_as_percent_of_their_mean_size": 32.1}, "HSE06 against r²SCAN+rVV10": {"on_each_member's_sign": {"agree": 4, "disagree": 0}, "on_each_pair's_order": {"agree": 6, "disagree": 0}, "mean_difference": -1.25, "mean_absolute_difference_as_percent_of_the_mean_size": 0.7, "mean_absolute_difference_in_changes_between_members_as_percent_of_their_mean_size": 1.7}}}]}